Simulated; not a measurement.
{"material": "amorphous Nb₂₅Zr₂₃Te₅₂ oxide", "family": "optical oxide films and glasses", "design": {"base": "Te", "second": "Zr", "second_percent": 23, "third": "Nb", "third_percent": 25, "fourth": null, "fourth_percent": 0}, "nominal_atomic_percent": {"Nb": 8.0, "O": 68.0, "Te": 16.64, "Zr": 7.36}, "method": "One cell of this glass, which learned potentials quenched from the melt and DFT then relaxed. One cell's values scatter about the glass's. Springs kept the hot anions from pairing. So fast a quench leaves more disorder than a real glass has, and the composition may really crystallise or unmix. VASP then calculated the cells in r²SCAN+rVV10 at one k-point, without spin. A cell counts as relaxed if no force is over 0.15 eV/Å. A learned potential proposes how the ions follow a strain or a field, and directions in which it slides are pinned. That can leave one cell's modulus a fifth too high. The moduli are Voigt's averages, an upper bound. Neighbours are counted within 1.32 times the cation's usual distance to its three nearest anions, and their means are over the cations. The mean bond length averages each kind of bond's median. The formation energy is from the elements' crystals and molecules, whose runs had their own cutoff and k-meshes, with no correction. The electrons' responses are plain r²SCAN's. The spectrum is of independent electrons on a finer mesh, with the empty bands raised by HSE06's shift. Tauc's line is fitted where α is 30,000 to 200,000 per cm, and no gap is given where it ends well below the cells' lowest transitions. The index is at 633 nm, from ε∞ in a finite field, with that spectrum's dispersion.", "check_against_measurements": {"summary": "Against measurements on dense films and bulk glasses of oxides and oxynitrides, this method's mean error, and its root-mean-square error in a change, were: density 1% low and 5% (45 cases); Young's modulus 18% low and 21% (29 cases); index 1% high and 3% (34 cases); dielectric constant κ 3% low and 37% (76 cases); Tauc gap 13% low and 23% (31 cases, and 1 with no value). Over amorphous materials of all sorts, they were 1% high and 2% for 50 bond lengths, and 1% high and 13% for 53 coordination numbers. No formation energy or thermal conductivity was compared.", "properties": {"density": {"bar": "met", "least_change_taken_as_resolved": "12%"}, "Young's modulus": {"bar": "missed, with an error in a change of 21% (23% among films), against a bar of 11% and 64% for predicting no change", "least_change_taken_as_resolved": "26%"}, "refractive index": {"bar": "missed, with an error in a change of 4.1% among films, against a bar of 3.5% and 19% for predicting no change", "least_change_taken_as_resolved": "7%"}, "dielectric constant κ": {"bar": "missed, with an error in a change of 37% (45% among films), against a bar of 15% and 90% for predicting no change", "least_change_taken_as_resolved": "57%"}, "Tauc gap": {"bar": "missed, with an error in a change of 23%, against a bar of 9% and 39% for predicting no change", "least_change_taken_as_resolved": "26%"}, "mean bond length": {"bar": "missed, with an error in a change of 2.7% among films, against a bar of 2% and 22% for predicting no change", "least_change_taken_as_resolved": "4%"}, "mean coordination number": {"bar": "missed, with an error in a change of 13% (15% among films), against a bar of 10% and 69% for predicting no change", "least_change_taken_as_resolved": "17%"}}}, "atoms_in_the_cell": {"Nb": 8, "O": 68, "Te": 17, "Zr": 7}, "density_g_per_cm3": 5.288, "youngs_modulus_gpa": 75.47, "mean_coordination": 5.0, "mean_bond_length_angstrom": 2.018, "formation_energy_ev_per_atom": -2.128, "static_dielectric_constant": 23.64, "refractive_index": 2.192, "tauc_gap_ev": 3.612, "bulk_modulus_gpa": 56.308, "shear_modulus_gpa": 29.559, "electronic_dielectric_constant": 4.547, "hse06_gap_between_levels_at_gamma_ev": 3.825, "failures": [], "structure_from_the_learned_potential": {"cubic_cell_side_angstrom": 11.306, "positions_angstrom": {"Nb": [[2.286, 10.282, 7.817], [4.845, 3.512, 0.474], [6.57, 5.136, 9.795], [2.329, 1.778, 0.168], [8.642, 0.34, 1.576], [5.599, 0.002, 0.074], [4.415, 7.192, 0.773], [1.028, 2.309, 7.951]], "O": [[0.737, 6.314, 7.767], [4.954, 7.206, 2.761], [5.776, 3.812, 2.113], [10.785, 4.484, 2.638], [0.856, 2.608, 1.022], [4.798, 9.988, 10.535], [2.933, 0.647, 3.643], [2.074, 3.994, 8.167], [8.424, 3.14, 6.288], [6.687, 7.305, 4.723], [6.906, 9.217, 9.034], [0.577, 9.033, 7.035], [4.45, 5.691, 4.811], [7.748, 4.272, 8.641], [1.989, 5.166, 4.602], [0.878, 7.718, 10.151], [0.709, 10.321, 3.873], [4.43, 1.609, 11.053], [4.967, 3.922, 9.141], [3.679, 3.1, 4.377], [9.86, 8.051, 8.89], [5.932, 6.521, 8.65], [2.802, 8.363, 8.011], [10.082, 7.02, 0.17], [7.91, 1.232, 4.55], [3.425, 5.973, 7.113], [8.701, 8.005, 2.079], [4.169, 10.487, 8.064], [7.905, 3.776, 3.678], [3.772, 2.264, 7.267], [7.739, 6.059, 10.983], [2.742, 10.51, 5.963], [6.831, 9.935, 4.928], [7.015, 11.243, 7.066], [7.009, 1.614, 1.442], [1.021, 0.415, 7.351], [9.204, 9.917, 7.205], [5.352, 4.213, 6.53], [10.378, 0.704, 5.369], [9.171, 10.591, 3.051], [9.79, 0.118, 0.27], [1.504, 2.62, 6.09], [2.978, 3.747, 10.921], [5.233, 8.328, 6.836], [4.678, 10.942, 1.884], [2.247, 0.054, 0.895], [6.52, 0.645, 9.749], [9.732, 9.022, 4.931], [0.9, 5.14, 10.472], [0.413, 9.302, 1.212], [7.209, 10.527, 0.79], [4.989, 5.387, 11.245], [3.447, 2.607, 1.73], [6.171, 7.855, 0.637], [3.298, 8.656, 1.176], [3.938, 7.488, 10.269], [9.285, 2.077, 2.293], [7.769, 5.92, 6.528], [0.662, 2.108, 3.649], [3.17, 5.817, 1.873], [10.243, 5.203, 5.353], [10.678, 2.821, 8.152], [1.687, 1.702, 9.725], [6.592, 3.452, 10.985], [1.608, 10.224, 9.694], [4.511, 9.303, 4.253], [5.065, 0.886, 5.285], [11.233, 7.174, 3.515]], "Te": [[8.195, 7.899, 0.274], [7.782, 10.865, 8.763], [5.51, 2.722, 7.731], [6.199, 8.641, 3.498], [2.945, 10.225, 2.346], [1.986, 7.207, 6.708], [0.126, 9.451, 10.646], [10.774, 6.409, 9.783], [4.579, 1.672, 3.593], [7.723, 3.407, 1.766], [9.869, 5.867, 3.624], [9.28, 2.506, 4.515], [9.066, 4.701, 7.132], [3.179, 6.538, 3.662], [2.604, 5.111, 9.615], [1.27, 3.568, 2.677], [10.111, 8.282, 6.923]], "Zr": [[5.019, 10.356, 6.018], [3.16, 4.065, 6.03], [8.641, 10.772, 5.331], [10.676, 9.127, 3.065], [5.783, 6.397, 6.313], [1.122, 0.611, 5.068], [4.951, 8.533, 8.908]]}}, "structure_relaxed_by_dft": {"cubic_cell_side_angstrom": 11.336, "positions_angstrom": {"Nb": [[2.294, 10.325, 7.825], [4.842, 3.535, 0.529], [6.572, 5.134, 9.816], [2.35, 1.783, 0.14], [8.65, 0.329, 1.595], [5.6, 0.011, 0.063], [4.448, 7.19, 0.782], [1.036, 2.336, 7.951]], "O": [[0.784, 6.374, 7.833], [4.936, 7.264, 2.782], [5.794, 3.867, 2.137], [10.831, 4.484, 2.646], [0.88, 2.607, 1.027], [4.813, 10.002, 10.56], [2.936, 0.656, 3.687], [2.064, 4.023, 8.207], [8.433, 3.167, 6.306], [6.693, 7.333, 4.73], [6.919, 9.238, 9.042], [0.603, 9.075, 7.071], [4.436, 5.749, 4.802], [7.792, 4.299, 8.661], [2.002, 5.196, 4.609], [0.888, 7.745, 10.231], [0.697, 10.343, 3.891], [4.441, 1.618, 11.086], [4.999, 3.952, 9.094], [3.715, 3.118, 4.375], [9.959, 8.088, 8.916], [5.939, 6.532, 8.681], [2.835, 8.38, 8.05], [10.094, 7.037, 0.148], [7.922, 1.224, 4.585], [3.443, 5.985, 7.136], [8.72, 8.015, 2.064], [4.183, 10.505, 8.08], [7.908, 3.76, 3.705], [3.759, 2.294, 7.297], [7.74, 6.073, 11.004], [2.758, 10.49, 5.98], [6.846, 9.958, 4.936], [7.055, 11.242, 7.102], [6.996, 1.626, 1.465], [1.06, 0.439, 7.348], [9.245, 9.928, 7.233], [5.349, 4.203, 6.489], [10.396, 0.687, 5.389], [9.175, 10.602, 3.078], [9.82, 0.101, 0.311], [1.515, 2.651, 6.089], [3.002, 3.753, 10.916], [5.241, 8.338, 6.855], [4.683, 10.962, 1.876], [2.271, 0.044, 0.853], [6.533, 0.626, 9.756], [9.776, 9.04, 4.961], [0.938, 5.185, 10.516], [0.431, 9.339, 1.212], [7.221, 10.577, 0.766], [4.992, 5.407, 11.258], [3.451, 2.616, 1.722], [6.197, 7.843, 0.66], [3.306, 8.678, 1.182], [3.949, 7.515, 10.316], [9.257, 2.079, 2.305], [7.75, 5.914, 6.56], [0.633, 2.092, 3.649], [3.226, 5.8, 1.883], [10.198, 5.232, 5.311], [10.708, 2.84, 8.127], [1.703, 1.711, 9.728], [6.555, 3.449, 11.01], [1.619, 10.231, 9.716], [4.536, 9.338, 4.271], [5.069, 0.895, 5.343], [11.227, 7.186, 3.501]], "Te": [[8.223, 7.891, 0.266], [7.799, 10.875, 8.8], [5.508, 2.74, 7.706], [6.2, 8.663, 3.512], [2.956, 10.234, 2.296], [2.029, 7.238, 6.755], [0.145, 9.475, 10.681], [10.84, 6.436, 9.813], [4.576, 1.644, 3.652], [7.727, 3.398, 1.802], [9.879, 5.873, 3.58], [9.262, 2.514, 4.557], [9.07, 4.729, 7.147], [3.161, 6.563, 3.651], [2.62, 5.13, 9.641], [1.256, 3.543, 2.689], [10.18, 8.321, 6.953]], "Zr": [[5.047, 10.358, 6.041], [3.154, 4.083, 6.02], [8.666, 10.785, 5.364], [10.7, 9.158, 3.076], [5.781, 6.408, 6.31], [1.115, 0.602, 5.068], [4.958, 8.547, 8.941]]}}, "run_times": ["melt and quench on the learned potential PET-MAD-S 1.6 (with VASP's single points, to correct its pressure), 6 runs (100 atoms): 8,429 to 11,486 s each on 4 vCPUs (AMD EPYC).", "r²SCAN+rVV10 relaxation in VASP, 6 runs (100 atoms): 246 to 1,043 s each on 16 vCPUs (AMD EPYC, Intel Xeon).", "r²SCAN response to a field in VASP, 4 runs (100 atoms): 1,514 to 2,076 s each on 16 vCPUs (AMD EPYC, Intel Xeon).", "r²SCAN+rVV10 force constants in VASP, 4 runs (100 atoms): 425 to 1,130 s each on 16 vCPUs (AMD EPYC, Intel Xeon).", "r²SCAN+rVV10 elastic constants in VASP, 6 runs (100 atoms): 488 to 953 s each on 16 vCPUs (AMD EPYC, Intel Xeon).", "HSE06 levels in VASP, 4 runs (100 atoms): 232 to 320 s each on 16 vCPUs (AMD EPYC, Intel Xeon).", "r²SCAN optical spectrum in VASP, 4 runs (100 atoms): 474 to 835 s each on 16 vCPUs (AMD EPYC, Intel Xeon)."]}